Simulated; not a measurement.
{"step": "CH3CH2I* → CH2CH2I* + H*", "covered_by": "Cl*, 8 in the cell, or 7.8 a nm²", "face": "Ir(111)", "about": "Part of a network of reactions for the thermal atomic layer deposition of Ir on itself. The slab was cut from the crystal at rev-vdW-DF2's lattice (a = 3.859 Å), and is 11.1 Å thick, with its lowest 67% of atoms held. In rev-vdW-DF2's tests of this slab with Cl, CO and an adatom, a finer k-mesh than the energies' moved an energy of adsorption by up to 0.02 eV (1.0%), a wider cell (where the site was the same) by 0.05 eV (2.3%), and more held layers by 0.06 eV (2.9%), where the percentages are of those energies' mean size.", "method": "Plane-wave PAW DFT in our DFT code. rev-vdW-DF2 made the structures and vibrations, from starts that learned potentials proposed, and r²SCAN+rVV10, optB88-vdW and RPBE are single points on those structures. optB88-vdW is close kin to rev-vdW-DF2, so their agreement shows little. RPBE has no dispersion, so it binds large fragments too weakly, to the slab and to each other. A star marks what is adsorbed. Energies are electronic, with no zero-point energy unless they say so. PET-MAD ran with D3 dispersion. The slab is Ir96, with its lowest 64 atoms held, in a cell of 1.03 nm² by 32.5 Å, with a dipole correction. Its k-mesh is 2×2 shifted for structures and 3×3 shifted for energies, which are extrapolated from a Gaussian smearing of 0.2 eV. Each energy had a search for lower electronic states. rev-vdW-DF2's also tested for a magnet, and the other methods have spin only where it found one. In a bond or a structure the slab's atoms are marked (s) and the layer's (l), and z is from the slab's highest atom under the layer alone. Atoms count as bonded within 1.22 times the sum of their covalent radii plus 0.1 Å, and hollows of different stacking aren't told apart. Wavenumbers are with the slab held still, so by the reduced mass the stretch of a bond to one of its atoms is too low, by up to about half where that atom is much the lighter. The layer is held still too, so the stretch of a heavy atom's bond to one of its light atoms can be several times too low. The layer's copies are spectators, and whatever the equation names is added to them. Every structure has that same count, which stay whole on the slab but are arranged anew, and its energy is taken against the layer alone, as its own search arranged it, which needn't be the lowest way. What is added can squeeze the spectators into the rest of a small cell, which can cost more than on a wide face at this coverage. Only a metal atom that is added, bare or in a complex, may bond to spectators, and not if one of its ligands is their like. Any other bond to one counts as another species, and so as another step. Whether such a layer would form, or last at a process's temperature, isn't tested here. Each reactant and product is at its lowest found, in a cell of its own with the whole layer.", "the_layer_alone_in_rev-vdW-DF2": {"copies_by_their_bonds": {"Cl to 1 Ir": 4, "Cl to 3 Ir": 4}}, "search": "The learned potential PET-MAD began 18 scans and 40 guesses with the bonds half made, tried tops in 64 further arrangements of the spectators, and refined the lowest. DFT tried 3 of its lowest paths, and a lower one may exist. Moves between sites, of the spectators too, are taken to be faster than the step.", "known_errors": ["Against 15 barriers of small molecules on Ru, Rh, Ir and NiAl, derived from measurements (three are those of functionals that match molecular beams, one of them RPBE), the mean absolute error was 0.41 eV (46% of the mean size) in rev-vdW-DF2, 0.50 (55%) in r²SCAN+rVV10, 0.35 (39%) in optB88-vdW and 0.16 (18%) in RPBE. On average rev-vdW-DF2 put the 7 from the gas 0.56 eV (77%) too low, the 5 splittings on the surface 0.29 eV (31%) too low and the 3 recombinations 0.28 eV (22%) too high. In rev-vdW-DF2, 29 differences between them of over 0.2 eV (0.87 on average) were 58% off, and 86% had the right sign. So rev-vdW-DF2 missed our pass mark (0.2 eV and 25%, with differences under 50% off and 85% right in sign). RPBE met it. Trends between faces are barely tested. No measured case had a halogen, a precursor or a large ligand, or was on Mo or a silicide.", "That check is of clean faces. Among spectators only two values were checked, water's binding among O on Ru and CO's barrier to burning among O on Rh (with 0.44 of a layer, against the measured 0.5), and the mean absolute error was 0.18 eV (20% of the mean size) in rev-vdW-DF2, 0.33 (37%) in r²SCAN+rVV10, 0.18 (21%) in optB88-vdW and 0.27 (30%) in RPBE. These are too few for a pass.", "A lower arrangement may exist. A fragment that is no step's reactant has seldom had such a start.", "Of 161 random states and tops on covered faces, a search twice as long from another seed found one lower by over 0.1 eV for 29 (18%), by 1.12 eV at most, and only a higher one for 25. It found one for 1 of the 2 that had none.", "In 14 random cases with no spin in the narrower cells, VASP's r²SCAN+rVV10 gave the saddles' heights over their two ends within 0.008 eV of this program's on average (1.0% of their mean size), and 0.04 eV at worst."], "outcome": "The top is a saddle that was converged on DFT's forces, with a negative curvature along its mode. DFT relaxations from its two sides gave the structures before and after it. Those could stop at 0.05 eV/Å, so either may be a shelf and no true minimum.", "top_above_the_reactants_eV": {"covered": {"rev-vdW-DF2": 1.27, "r²SCAN+rVV10": 1.29, "optB88-vdW": 1.29, "RPBE": 1.26, "range": "0.03 eV, 2% of their mean size (0.02 eV without RPBE)"}, "clean": {"rev-vdW-DF2": 0.22, "r²SCAN+rVV10": 0.23, "optB88-vdW": 0.24, "RPBE": 0.29}}, "top_above_the_free_molecule_eV": {"covered": {"rev-vdW-DF2": 0.8, "r²SCAN+rVV10": 0.69, "optB88-vdW": 0.76, "RPBE": 2.12, "range": "1.43 eV, 131% of their mean size (0.11 eV without RPBE)", "signs": "agree"}, "clean": {"rev-vdW-DF2": -0.96, "r²SCAN+rVV10": -1.19, "optB88-vdW": -0.9, "RPBE": 0.14}}, "top_above_the_products_eV": {"covered": {"rev-vdW-DF2": 0.26, "r²SCAN+rVV10": 0.18, "optB88-vdW": 0.26, "RPBE": 0.11, "range": "0.15 eV, 74% of their mean size (0.08 eV without RPBE)"}, "clean": {"rev-vdW-DF2": 0.36, "r²SCAN+rVV10": 0.48, "optB88-vdW": 0.38, "RPBE": 0.18}}, "reaction_energy_eV": {"covered": {"rev-vdW-DF2": 1.01, "r²SCAN+rVV10": 1.11, "optB88-vdW": 1.03, "RPBE": 1.15, "range": "0.14 eV, 13% of their mean size (0.10 eV without RPBE)", "signs": "agree"}, "clean": {"rev-vdW-DF2": -0.15, "r²SCAN+rVV10": -0.26, "optB88-vdW": -0.14, "RPBE": 0.1}}, "rise_of_the_top_from_the_clean_face_eV": {"rev-vdW-DF2": 1.76, "r²SCAN+rVV10": 1.88, "optB88-vdW": 1.65, "RPBE": 1.98, "range": "0.33 eV, 18% of their mean size (0.23 eV without RPBE)", "signs": "agree"}, "rates": {"about": "By transition-state theory, at kT/h over the highest in free energy of the top and the two sides, with no tunnelling, diffusion or count of equivalent paths. Where two fragments meet, a constant is per site, and is to be multiplied by both coverages. The adsorbate's atoms vibrate harmonically on a rigid slab, with imaginary modes and those under 50 cm⁻¹ raised to that, which understates the entropy of what is loosely bound. They leave out the layer's own vibrations and the entropy of its arrangements.", "°C": [200, 300, 400], "forward": {"rev-vdW-DF2_zero_point_change_to_the_top_eV": -0.12, "rev-vdW-DF2_prefactor_over_the_top_at_300_°C_per_s": "1.8e+12", "log10_rate_constant_per_s": {"rev-vdW-DF2": [0.0, 2.1, 3.7], "r²SCAN+rVV10": [-0.2, 2.0, 3.5], "optB88-vdW": [-0.3, 1.9, 3.5], "RPBE": [0.1, 2.2, 3.7], "range": [0.4, 0.3, 0.2], "range_without_RPBE": [0.3, 0.2, 0.2]}}, "backward": {"rev-vdW-DF2_zero_point_change_to_the_top_eV": -0.04, "rev-vdW-DF2_prefactor_over_the_top_at_300_°C_per_s": "9.7e+12", "log10_rate_constant_per_s": {"rev-vdW-DF2": [10.6, 11.0, 11.4], "r²SCAN+rVV10": [11.4, 11.8, 12.0], "optB88-vdW": [10.5, 11.0, 11.3], "RPBE": [12.1, 12.3, 12.5], "range": [1.6, 1.3, 1.2], "range_without_RPBE": [0.9, 0.8, 0.7]}}, "from_the_gas": {"about": "Of an ideal gas that is trapped at every collision, and then either leaves or takes this step, on 15 sites a nm². It assumes a free way to where the path begins, which may be a ready hole in the layer, so the real chance may be orders of magnitude lower.", "collisions_per_site_and_s_at_10_Pa": [6500.0, 5900.0, 5400.0], "log10_chance_per_collision_if_the_way_in_is_free": {"rev-vdW-DF2": [-12.6, -11.1, -10.0], "r²SCAN+rVV10": [-11.4, -10.1, -9.1], "optB88-vdW": [-12.1, -10.7, -9.7], "RPBE": [-26.6, -22.7, -19.9], "range": [15.2, 12.6, 10.8], "range_without_RPBE": [1.2, 1.0, 0.9]}}}, "in_rev-vdW-DF2": {"apart": {"CH3CH2I*": "I to 1 Ir", "CH2CH2I*": "C to 1 Ir", "H*": "H to 1 Ir"}, "along_the_path": {"before": {"eV_against_the_top_on_the_structures_mesh": -0.69, "parting_C1–H3_Å": 1.13, "bonded": "no bond to the slab"}, "top": {"eV_against_the_top_on_the_structures_mesh": 0.0, "parting_C1–H3_Å": 1.67, "bonded": "C to 1 Ir; H to 1 Ir"}, "after": {"eV_against_the_top_on_the_structures_mesh": -0.18, "parting_C1–H3_Å": 2.35, "bonded": "C to 1 Ir; H to 3 Ir"}}, "at_the_top": {"bonds_to_the_slab_Å": {"C1–Ir(s)": [2.31], "H3–Ir(s)": [1.61]}, "own_bonds_Å": {"C1–H2": 1.09, "C1–H4": 1.1, "C1–C5": 1.49, "C5–H6": 1.09, "C5–H7": 1.09, "C5–I8": 2.19}, "bader_charge_e": 0.16, "bader_charges_e": {"C1": -0.1, "H2": 0.06, "H3": 0.08, "H4": 0.09, "C5": -0.12, "H6": 0.06, "H7": 0.07, "I8": 0.03}, "work_function_eV": {"the_layer_alone": 6.01, "with_it": 5.92}, "wavenumbers_cm-1": "617i 17 28 85 179 194 207 329 414 567 709 840 1005 1054 1106 1159 1230 1390 1426 2055 3000 3034 3076 3113", "to_the_nearest_spectators_Å": ["H3–Cl(l) 2.46", "H6–Cl(l) 2.51", "H4–Cl(l) 2.54"], "structure_Å": "C1 0.00 0.00 2.44; H2 1.09 0.00 2.37; H3 -1.32 0.13 1.44; H4 -0.33 0.97 2.82; C5 -0.51 -1.14 3.26; H6 -0.22 -2.13 2.90; H7 -1.57 -1.10 3.49; I8 0.50 -0.97 5.20; Ir(s) -0.35 0.04 0.16; Cl(l) -3.61 -0.04 2.32; Cl(l) 1.74 -3.43 2.00; Cl(l) -1.95 2.86 2.30"}}, "notes": ["In RPBE the reactant lies above the free molecule at this structure, so barriers and rates from that state mean little there."], "run_times": ["a search for a fragment's layers with the learned potential PET-MAD (112 atoms): 2,053 s on 16 vCPUs (AMD EPYC).", "anneals by molecular dynamics, and relaxations with a learned potential, and not DFT (104 atoms): 101 s on one shared H100.", "relaxations with a learned potential, and not DFT (104 atoms): 1 s on one shared H100.", "rev-vdW-DF2 relaxation of a slab in our DFT code, 5 runs (104 atoms): 65 to 295 s each on 16 vCPUs (AMD EPYC, Intel Xeon).", "rev-vdW-DF2 single point on a slab in our DFT code, with a search for lower electronic states, 4 runs (104 to 112 atoms): 50 to 559 s each on 16 vCPUs (AMD EPYC).", "a search for a fragment's poses with the learned potential PET-MAD (104 atoms): 431 s on 16 vCPUs (AMD EPYC).", "a search for a step's saddles with the learned potential PET-MAD, 2 runs (104 to 112 atoms): 778 to 2,614 s each on 16 vCPUs (AMD EPYC, Intel Xeon).", "a search for a fragment's poses among spectators with the learned potential PET-MAD (112 atoms): 479 s on 16 vCPUs (Intel Xeon).", "rev-vdW-DF2 search for a saddle and its ends in our DFT code, with the learned potential PET-MAD choosing the steps (112 atoms): 1,141 s on 16 vCPUs (AMD EPYC).", "r²SCAN+rVV10 single point on a slab in our DFT code, with a search for lower electronic states, 2 runs (104 to 112 atoms): 483 to 552 s each on 16 vCPUs (AMD EPYC, Intel Xeon).", "optB88-vdW single point on a slab in our DFT code, with a search for lower electronic states, 2 runs (104 to 112 atoms): 99 to 317 s each on 16 vCPUs (AMD EPYC, Intel Xeon).", "RPBE single point on a slab in our DFT code, with a search for lower electronic states, 2 runs (104 to 112 atoms): 73 to 197 s each on 16 vCPUs (AMD EPYC, Intel Xeon).", "rev-vdW-DF2 force constants of an adsorbate by finite differences in our DFT code, 2 runs (112 atoms): 767 to 931 s each on 16 vCPUs (AMD EPYC)."]}